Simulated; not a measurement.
{"formula": "BaCuP", "space_group": "P6_3/mmc", "property": "Bader charges", "method": {"name": "r²SCAN, with Bader's analysis of the density", "program": "our DFT code", "known_error": "In our tests on over 100 crystals, our DFT code's and VASP's mean charges of an element differed by 0.01 e in the median, and by about 0.3 e at most, in perchlorates, where our DFT code's match a calculation with all the electrons."}, "notes": ["A Bader charge is not an oxidation state: in a salt it's usually smaller, and in an alloy it also counts how the atoms share the space.", "Our own script averages the atoms' charges, and gives any maximum of the density on a bond between two like atoms of a non-metal or metalloid to those atoms.", "Electrons between the atoms, as in an electride, count as an atom's unless the density has a maximum there.", "The remaining notes are on the crystal's structure and ground state.", "A crystal with this formula and space group has been made, but this one began from another, predicted structure, and needn't have the same arrangement of atoms."], "caution": "The crystal's structure or ground state is in some doubt; see the notes after the results.", "structure": {"cell": {"a": 4.182, "c": 18.443}, "sites": [["Ba", "2a", 0, 0, 0], ["Ba", "2b", 0, 0, 0.25], ["Cu", "4f", "1/3", "2/3", 0.1248], ["P", "4f", "1/3", "2/3", 0.6249]], "relaxed_in": "r²SCAN", "starting_structure": "a calculated one from the Open Quantum Materials Database"}, "values": {"mean_charges_e": {"Ba": 1.3, "Cu": -0.01, "P": -1.28}, "mean_basin_volumes_Å3": {"Ba": 25.9, "Cu": 17.2, "P": 26.7}}, "ground_state": {"method": "r²SCAN", "program": "our DFT code", "energy_above_hull_meV_per_atom": 0, "magnetic_order": "none"}, "notes_on_the_results": {"notes": ["The remaining notes are on the crystal's structure and ground state.", "The ground state's bands, in r²SCAN, touch or overlap only slightly, and that functional can close a real gap."]}, "run_times": {"this_property": ["Our DFT code, r²SCAN single point with Bader charges (12 atoms, 432 k-points): 26 s on 4 vCPUs (AMD EPYC)."]}}